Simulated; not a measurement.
{"formula": "EuY2S3", "space_group": "P-3m1", "property": "relaxed structure and formation energy", "method": {"name": "r²SCAN", "program": "dft", "known_error": "On compounds other than oxides and halides in our tests, it missed measured formation enthalpies by 0.06 eV per atom and volumes by 1.6% on average. Its competing phases and elements may have used any of our builds. Put on one zero, their energies agreed within 0.13 meV per atom in nine of ten, but about one magnetic run in fifty ended in another state."}, "notes": ["A learned potential took the relaxation's first steps, and DFT finished it. No distortion of lower symmetry was looked for, except any that an order of spins or orbitals brings, so the crystal may be unstable against one.", "The hull is built from a list of measured and predicted phases of these elements, in the same method. Most of those were relaxed by a learned potential and then loosely by DFT, which in a few left the potential's cell as it was.", "In our tests the cohesive energies of 22 transition metals missed by 0.4 eV per atom on average, and a compound carries its elements' errors in proportion.", "The states at the Fermi level are averaged over about 0.1 eV.", "A label such as S1 counts that element's sites, in the structure's order.", "Our list of phases has no other structure of this formula, so none was compared.", "r²SCAN puts Eu's filled 4f levels too high, which narrows the gap of a compound of divalent Eu or closes it, and its volume can be 5% too small.", "r²SCAN can choose the wrong magnetic order in a metal."], "caution": "Some of these results are doubtful; see the notes after them.", "values": {"formation_energy_eV_per_atom": -2.34, "energy_above_hull_meV_per_atom": 1, "cohesive_energy_eV_per_atom": 5.55, "band_gap_eV": 0.0, "states_at_fermi_level_per_eV_per_atom": 0.35, "unenhanced_sommerfeld_coefficient_mJ_per_K2_per_mol_of_atoms": 0.83, "density_g_per_cm3": 5.3, "volume_Å3_per_atom": 22.26, "magnetic_order": "ferromagnetic", "kind_of_order_is_decided_in_this_method": false, "net_moment_μB_per_formula_unit": 7.01, "dimensions_of_bonding": 3, "is_polar": false, "nearest_neighbours_Å": {"Y–S": 2.76, "Eu–S": 2.89}, "neighbours": {"Eu": "6 S at 2.89 Å [EuS₆ octahedron, angles 87 to 93°]", "Y": "6 S (3 at 2.76 and 3 at 2.79 Å) [YS₆ octahedron]", "S1": "6 Y at 2.76 Å", "S2": "3 Y at 2.79 Å and 3 Eu at 2.89 Å"}, "shortest_distances_of_other_pairs_Å": {"Y–Y": 3.85, "Eu–Eu": 3.97}, "lowest_mixture_of_other_formulas": [{"formula": "EuYS2", "space_group": "R-3m", "share_of_atoms": 0.667, "formation_energy_eV_per_atom": -2.38, "structure_is_by_analogy": true}, {"formula": "YS", "space_group": "Fm-3m", "share_of_atoms": 0.333, "formation_energy_eV_per_atom": -2.264, "structure_is_from": "the Materials Project"}], "energy_above_that_mixture_meV_per_atom": 1}, "structure": {"cell": {"a": 3.97, "c": 9.786}, "sites": [["Eu", "1a", 0, 0, 0], ["Y", "2d", "1/3", "2/3", 0.3422], ["S", "1b", 0, 0, 0.5], ["S", "2d", "1/3", "2/3", 0.8204]], "relaxed_in": "r²SCAN", "before_relaxation": {"source": "a calculated one from the Open Quantum Materials Database", "space_group": "P-3m1", "cell": {"a": 3.969, "c": 9.788}, "sites": [["Eu", "1a", 0, 0, 0], ["Y", "2d", "1/3", "2/3", 0.3434], ["S", "1b", 0, 0, 0.5], ["S", "2d", "1/3", "2/3", 0.8215]]}}, "notes_on_the_results": {"notes": ["Through its 6 S, Eu shares edges with 6 Eu and 6 Y, and corners with 6 Y. Through its 6 S, Y shares edges with 3 Eu and 9 Y, and corners with 3 Eu and 3 Y (Y–S–Y 180°).", "The formation energy is relative to distorted bcc Eu (antiferromagnetic in r²SCAN), hcp Y (ferromagnetic in r²SCAN, unlike the real metal; the moments lower that metal by about 40 meV per Y atom) and orthorhombic S₈.", "The relaxed crystal is itself among the listed phases, one from OQMD.", "The magnetic order is undecided, since the lowest states are too close to rank with confidence."]}, "run_times": {"relaxation_and_ground_state": ["The learned potential PET-OMat, first guess at the structure, which DFT may not use (6 atoms): 14 s on 4 vCPUs (AMD EPYC).", "r²SCAN single point, 11 runs (spin-polarised): from 11 s (6 atoms, 72 k-points) to 28 s (6 atoms, 735 k-points) on 4 vCPUs (Intel Xeon), summing to 3.4 min.", "r²SCAN single point, 9 runs (spin-polarised): from 11 s (12 atoms, 96 k-points, light settings) to 87 s (24 atoms, 288 k-points) on 16 vCPUs, summing to 4.8 min.", "r²SCAN relaxation (6 atoms, 400 k-points, spin-polarised, 5 steps): 10 s on 16 vCPUs (Intel Xeon).", "r²SCAN single point with band energies (6 atoms, 1,152 k-points, bands at 235 k-points, spin-polarised): 15 s on 16 vCPUs (Intel Xeon).", "Together these used 97 vCPU-minutes."]}}